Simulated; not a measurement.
{"what": "The least recoil energy that knocks SiHF off a surface, as in sputtering and in the ion step of plasma atomic layer etching", "surface": "Si₀.₅Ge₀.₅(100)-(2×1), with one H on each dimer atom, then modified (added HF: 1 in the cell, or 0.8 per nm²)", "kick": "It's given to the group SiHF, led by its Si, along the outward normal. All its atoms get the same velocity, whereas a real collision usually hits one. Of a recoil of the Si alone, only 58% would be the motion of the group as a whole, so its threshold could be quite different.", "series": "Other records change the material, its ending, the modifier, its coverage, the kicked atoms or the angle.", "method": "Born–Oppenheimer molecular dynamics in plane-wave PAW DFT, with r²SCAN in VASP, a cutoff of 400 eV and no dipole correction. It has a shifted 2×2 mesh, Gaussian smearing of 0.08 eV, whose free energy it follows, and the PAW files F, Ge, H and Si.", "search": "The kicked atoms are given one common velocity, and the rest start still, at 0 K. Velocity Verlet moves them on VASP's forces, with no thermostat and a time step that keeps each move under about 0.1 Å. As bonds stretch, the electrons are solved again from spin-polarised starts, and a lower state is taken. A trial near the threshold then goes back to about where that state became the lower. The energy that it still gains is added to the outward motion of the kicked atoms and their ligands. A trial ends once the leading atom has turned back, or has come clear, with whatever it carries, by 2.5 Å more than the covalent radii's sum and at least 4 Å, or by 0.8 Å less once it's over the whole slab and pulled by under 0.2 eV/Å. One that does neither in 1.6 ps or 700 steps, or that nears the slab's next image, counts as not leaving. One that is clear counts as leaving if it has energy to spare. That is its kinetic energy along the normal, less the binding that remains and the numerical drift of the total energy, of which a hot molecule, or one with atoms that weren't kicked, is charged only its rise's share. The binding comes from the slab and the fragment calculated apart, each neutral and as it stands. Kicks are tried until one that takes it off and one that doesn't lie within 6%. That assumes that a stronger kick never does less, which can fail where the atom runs into others or can take them with it. Where that seemed likely, a weaker kick was tried too.", "limits": "This is one site and one direction, and counts only the first flight. What leaves is taken to be neutral, and the electrons stay in their lowest state that was found. Their total spin is free to change, which a real flight may be too quick for, and would then cost more. There are no vibrations, which would spread the threshold, and no spin–orbit coupling, which would lower it for a heavy open-shell atom. It isn't the ion energy at which sputtering begins, since an ion passes on only part of its energy, and that has to be turned outwards.", "check_against_measurements": "Three thresholds in r²SCAN were checked against electron-beam damage. A threshold's largest part is the energy to free an atom, which was checked by 24 elements' cohesive energies, without zero-point or spin–orbit terms. In r²SCAN those are a mean of 0.36 eV (6%) off, and the differences between elements 0.51 eV (25%), of which 94% have the right sign. The three thresholds meet the marks that were set beforehand, and those differences miss theirs, of 20%. Neither check has a surface of this sort, so it's unchecked.", "slab": "FGe₂₈H₂₅Si₂₈, over 122 Å². The slab was cut from the bulk crystal, with 7 atomic layers and an H-capped back. The lowest 2 layers and their H are held. Of the surface before its modification: The alloy is one random arrangement, with each layer half Ge and every dimer Si–Ge, whereas Ge gathers at a real face. The modified layer is the lowest, in r²SCAN+rVV10 in our DFT code, of those that learned potentials proposed after 4,429 trial structures. A plasma leaves a layer that is less ordered, and often thicker. Its lattice is r²SCAN+rVV10's, from our DFT code. Its free atoms were relaxed in r²SCAN in VASP, to a largest force of 0.04 eV/Å.", "threshold_in_r²SCAN": {"eV": 6.75, "between_eV": [6.653, 7.019], "found": "where the spare energy vanishes, by interpolation", "the_Si_leaves_just_above_it_as": "SiHF", "ratio_to_the_frozen_removal_energy": 1.49}, "the_kicked_atoms": {"about": "In r²SCAN, before the kick. Bonds are judged by distance, up to 1.25 times the covalent radii's sum, but none is counted between a compound's cations, and only one for an H on a non-metal. Bader's charges scatter by about 0.1 e between like atoms, and divide a bond between the host's own atoms unreliably.", "kicked_mass_Da": 48.1, "depth_of_the_Si_under_the_highest_atom_Å": 1.47, "bonds_to_the_rest_Å": {"Si–Si": [2.34, 2.35]}, "bonds_within_the_group_Å": {"Si–H": [1.48], "Si–F": [1.63]}, "Bader_charges_e": {"the_kicked_Si": 1.46, "the_whole_group": -0.03, "mean_of_the_atoms_that_hold_it": {"Si": 0.11}}, "the_slab's_gap_on_these_k_points_eV": 1.77}, "frozen_removal_energy": {"about": "The energy to take the kicked atoms far away with every atom frozen, theirs and the slab's, as single points on the r²SCAN structure. The slab and the free atoms are each neutral, and each the lowest that a few starting spins led to. The other methods start from r²SCAN's electronic states, and only rVV10 has long-range dispersion. Nothing relaxes, so it's more than a desorption energy.", "eV": {"r²SCAN": 4.54, "r²SCAN+rVV10": 4.75, "PBEsol": 4.44, "RPBE": 3.75, "HSE06": 4.47}, "the_methods": "agree that it costs energy", "spread_eV": 1.0, "spread_%_of_r²SCAN's": 21.9, "moments_in_r²SCAN_μB": {"free SiHF": 0, "the slab that is left": 0.0}}, "trials_in_r²SCAN": [{"kick_eV": 6.653, "outcome": "SiHF comes clear, but would fall back", "after_fs": 163, "steps_calculated": 129, "highest_rise_of_the_group's_centre_Å": 2.94, "kinetic_energy_along_the_normal_eV": 0.06, "binding_that_remains_eV": 0.18, "spare_eV": -0.13, "gained_by_changes_of_spin_state_eV": 0.04, "drift_of_the_total_energy_%_of_the_kick": 0.7}, {"kick_eV": 7.019, "outcome": "SiHF leaves", "after_fs": 162, "steps_calculated": 118, "highest_rise_of_the_group's_centre_Å": 3.64, "kinetic_energy_along_the_normal_eV": 0.41, "binding_that_remains_eV": 0.06, "spare_eV": 0.33, "gained_by_changes_of_spin_state_eV": 0.02, "drift_of_the_total_energy_%_of_the_kick": 0.5}], "the_slowest_flight_that_left": {"about": "In r²SCAN, after the kick of 7.019 eV. The rise, the kinetic energy and the pull are along the normal, for the centre of mass of the kicked atoms with any ligands that hung on them, less any that have broken away. Their moment is that within the PAW spheres, which hold only part of it.", "columns": ["fs", "rise_Å", "kinetic_energy_eV", "the_cell's_potential_energy_eV", "pull_back_eV_per_Å", "moment_μB"], "rows": [[10.3, 0.53, 6.12, 0.86, 2.92, 0.0], [20.8, 1.02, 4.51, 2.18, 3.57, 0.0], [34.3, 1.53, 2.75, 3.43, 3.32, 0.0], [52.3, 2.02, 1.22, 4.67, 2.67, 0.0], [79.3, 2.51, 0.56, 5.28, 0.52, 0.06], [115.3, 3.02, 0.48, 5.4, 0.06, 0.0], [151.3, 3.51, 0.43, 5.04, 0.15, 0.0]], "hardest_pull_eV_per_Å": 3.57, "at_a_rise_of_Å": 1.02, "as_SiHF_comes_clear": {"angle_from_the_normal_deg": 17, "kinetic_energy_of_its_sideways_motion_eV": 0.04, "kinetic_energy_of_its_rotation_and_vibration_eV": 0.55, "kinetic_energy_of_the_slab_eV": 0.9, "largest_move_of_an_atom_of_the_slab_Å": 0.59}}, "tests_of_the_method": {"The frozen removal energy in r²SCAN on a Γ-centred 3×3 mesh": {"eV": 4.53, "difference_eV": 0.0, "difference_%": -0.1}}, "structure": {"about": "In Å, with atoms counted from 0.", "cell": [[11.067, 0.0, 0.0], [0.0, 11.067, 0.0], [0.0, 0.0, 24.6]], "symbols": ["Si", "Si", "Ge", "Si", "Ge", "Si", "Ge", "Ge", "Ge", "Si", "Ge", "Si", "Si", "Si", "Ge", "Ge", "H", "H", "H", "H", "H", "H", "H", "H", "H", "H", "H", "H", "H", "H", "H", "H", "Si", "Ge", "Ge", "Si", "Ge", "Si", "Si", "Ge", "Si", "Ge", "Si", "Ge", "Si", "Ge", "Ge", "Si", "Ge", "Si", "Si", "Ge", "Si", "Ge", "Ge", "Si", "Ge", "Si", "Si", "Ge", "Ge", "Ge", "Si", "Si", "Si", "Ge", "Si", "Ge", "Si", "Ge", "Si", "Ge", "H", "H", "H", "H", "H", "H", "F", "H", "H", "H"], "positions": [[8.3, 5.533, 2.959], [0.0, 8.3, 2.959], [8.3, 0.0, 2.959], [0.0, 2.767, 2.959], [2.767, 5.533, 2.959], [5.533, 8.3, 2.959], [2.767, 0.0, 2.959], [5.533, 2.767, 2.959], [9.683, 4.15, 4.343], [1.383, 6.917, 4.343], [9.683, 9.683, 4.343], [1.383, 1.383, 4.343], [4.15, 4.15, 4.343], [6.917, 6.917, 4.343], [4.15, 9.683, 4.343], [6.917, 1.383, 4.343], [7.483, 4.721, 2.046], [9.133, 6.326, 2.044], [0.831, 9.102, 2.049], [10.237, 7.505, 2.044], [7.467, 10.225, 2.018], [9.121, 0.841, 2.006], [10.257, 1.954, 2.036], [0.807, 3.582, 2.037], [3.584, 6.371, 2.0], [1.93, 4.685, 2.029], [6.342, 9.119, 2.042], [4.724, 7.488, 2.036], [1.928, 10.234, 2.017], [3.598, 0.842, 2.015], [6.372, 3.599, 2.017], [4.704, 1.916, 2.021], [0.052, 5.525, 5.701], [2.757, 8.276, 5.745], [11.062, 0.051, 5.765], [2.728, 2.789, 5.668], [5.532, 5.536, 5.722], [8.276, 8.292, 5.685], [5.534, 11.05, 5.718], [8.332, 2.744, 5.786], [1.366, 4.118, 7.092], [4.162, 6.917, 7.23], [1.401, 9.708, 7.057], [4.094, 1.362, 7.029], [6.937, 4.17, 7.063], [9.692, 6.92, 7.029], [6.914, 9.666, 7.13], [9.712, 1.407, 7.234], [2.71, 5.46, 8.585], [5.57, 8.32, 8.612], [2.733, 11.012, 8.425], [5.532, 2.779, 8.37], [8.281, 5.549, 8.368], [11.099, 8.368, 8.43], [8.308, 11.063, 8.613], [0.04, 2.794, 8.554], [4.219, 4.083, 9.948], [6.987, 6.846, 9.843], [4.127, 9.742, 9.851], [6.822, 1.445, 9.944], [9.629, 4.239, 9.863], [1.314, 6.947, 9.943], [9.732, 9.635, 9.922], [1.433, 1.329, 9.822], [6.065, 5.085, 11.106], [8.791, 7.783, 11.136], [4.991, 0.453, 11.121], [7.772, 3.329, 11.177], [10.526, 6.049, 11.153], [2.913, 8.233, 11.253], [-0.033, 11.138, 11.164], [3.253, 2.183, 11.154], [8.361, 8.153, 12.571], [0.685, 10.484, 12.285], [2.831, 2.528, 12.599], [8.155, 3.014, 12.636], [3.94, 7.226, 11.817], [5.343, 0.048, 12.511], [-1.042, 12.196, 11.877], [5.727, 5.492, 12.499], [10.859, 5.655, 12.551], [2.251, 8.935, 12.45]], "held_atoms": [0, 1, 2, 3, 4, 5, 6, 7, 8, 9, 10, 11, 12, 13, 14, 15, 16, 17, 18, 19, 20, 21, 22, 23, 24, 25, 26, 27, 28, 29, 30, 31], "kicked_atoms": [70, 73, 78], "direction_of_the_kick": [0, 0, 1], "moves_of_over_0.2_Å_by_the_end_of_the_trial_at_7.019_eV": {"Ge 45": [0.08, 0.12, 0.16], "Si 62": [0.25, 0.3, 0.45], "Si 63": [-0.13, -0.2, 0.11], "Ge 65": [0.12, 0.08, 0.16], "Si 70": [-0.71, 0.36, 3.79], "Ge 71": [-0.08, -0.12, 0.19], "H 72": [0.03, -0.12, 0.18], "H 73": [-0.48, 2.14, 2.18], "H 74": [-0.02, -0.08, 0.2], "H 76": [-0.23, 0.19, 0.39], "F 78": [1.43, -1.79, 3.51], "H 81": [-0.29, 0.26, -0.12]}}, "run_times": ["r²SCAN relaxation in VASP (82 atoms): 538 s on 32 vCPUs (AMD EPYC).", "single point in VASP (r²SCAN), 6 runs (79 to 82 atoms): 143 to 639 s each on 32 vCPUs (AMD EPYC, Intel Xeon).", "single points of a free atom or molecule in VASP, in several spin states (r²SCAN), 3 runs (3 atoms): 29 to 46 s each on 16 vCPUs (AMD EPYC, Intel Xeon).", "a leg of a r²SCAN trajectory in VASP, 7 runs (82 atoms): 287 to 4,739 s each on 32 vCPUs (AMD EPYC, Intel Xeon).", "single points in VASP (r²SCAN, r²SCAN+rVV10, PBEsol, RPBE), 2 runs (79 to 82 atoms): 179 to 438 s each on 32 vCPUs (AMD EPYC).", "single points of a free atom or molecule in VASP, in several spin states (r²SCAN, r²SCAN+rVV10, PBEsol, RPBE) (3 atoms): 69 s on 16 vCPUs (AMD EPYC).", "r²SCAN single point in VASP, with Bader's charges by critic2 (82 atoms): 108 s on 32 vCPUs (Intel Xeon).", "single points in VASP (r²SCAN, HSE06), 2 runs (79 to 82 atoms): 750 to 1,141 s each on 32 vCPUs (AMD EPYC, Intel Xeon).", "single points of a free atom or molecule in VASP, in several spin states (r²SCAN, HSE06) (3 atoms): 69 s on 16 vCPUs (AMD EPYC)."]}